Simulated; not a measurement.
{"formula": "Ca2Ti3O8", "space_group": "C2/m", "property": "point defect", "of": {"defect": "Li on Ca's site"}, "method": {"name": "r²SCAN supercell at one k-point, searched from several starting structures in PBEsol, corrected for its size, and set against HSE06's band edges", "program": "VASP 6.6.1, with our DFT code for the band edges and the permittivity, and pydefect 0.10.1 for the correction", "known_error": "Twenty-four acceptors' levels were 0.26 eV from measured ones on average, and mostly too deep; formation energies were 0.5 eV off for Schottky and Frenkel pairs, nearly all in halides, and a like calculation of neutral oxygen vacancies was 0.8 eV off."}, "notes": ["Charges from +3 to −1 were calculated, in a supercell of 78 atoms whose images lie 10.1 Å apart. There, at one mean-value k-point, away from Γ, VASP relaxed 16 defect structures with PBEsol, and then, with r²SCAN, the best at each charge that the defect held. A relaxation stops, often at its first step in the second functional, once it is predicted to gain under 4 meV more in the first or 8 meV in the second, and that gain is counted. One that runs out of steps may have up to 50 meV left. The size correction (after Kumagai and Oba) uses a static permittivity of 11 to 65 by axis.", "The remaining notes are on the crystal's structure and ground state.", "In a wide-gap oxide of Ti, V, Nb, Ta, Mo or W, the gap in r²SCAN is typically 0 to 15% below the measured edge of absorption, by our tests."], "caution": "Some of these results are doubtful; see the notes after them.", "structure": {"cell": {"a": 11.134, "b": 6.07, "c": 5.05, "beta": 110.51}, "sites": [["Ca", "4i", 0.2747, 0, 0.8382], ["Ti", "2a", 0, 0, 0], ["Ti", "4h", 0, 0.2662, 0.5], ["O", "4i", 0.0994, 0, 0.4054], ["O", "4i", 0.3965, 0, 0.548], ["O", "8j", 0.1037, 0.2201, 0.8933]], "relaxed_in": "r²SCAN", "starting_structure": "a calculated one from the Materials Project"}, "values": {"host_band_gap_eV": 4.42, "stable_charges": [2, 1, -1], "transition_levels": [{"charges": "+2/+1", "above_valence_band_eV": 0.81, "below_conduction_band_eV": 3.6}, {"charges": "+1/-1", "above_valence_band_eV": 1.02, "below_conduction_band_eV": 3.4}], "formation_energy_with_fermi_level_at_valence_band_top_eV": {"+2": 0.2, "+1": 1.01, "-1": 3.05}, "formation_energy_with_fermi_level_in_mid_gap_eV": 0.85, "growth_for_these_energies": {"favours_the_defect": "most", "chemical_potentials_from_elements_at_0_K_eV": {"Li": -3.05, "Ca": -6.1}, "in_equilibrium_with": ["the phases into which the crystal would decompose, in its place", "O₂ gas at 1000 K and 1 bar", "solid CaTi₂O₅ (structure by analogy)", "solid CaTiO₃ from the Materials Project", "solid Li₂TiO₃ from the Materials Project"]}, "unpaired_electrons": {"+2": 1, "+1": 0, "-1": 0}}, "ground_state": {"method": "r²SCAN", "program": "our DFT code", "energy_above_hull_meV_per_atom": 9, "magnetic_order": "none"}, "notes_on_the_results": {"notes": ["Aligned by the mean electrostatic potential, HSE06's valence-band top lies 0.67 eV below r²SCAN's, and its conduction-band bottom 0.53 eV above r²SCAN's, whose gap is 3.22 eV with the supercell's settings. Unless it is said below, a deep level stays put while those edges move, so its depth changes by that edge's shift.", "The level (+1/−1) takes more than one electron at once (negative U), and there the charge 0 lies 0.15 eV higher with its hole self-trapped (and its self-interaction taken out).", "At a charge of −1, it has 3 O at 1.99 Å, where Ca had 6 O at 2.30 to 2.42 Å (of which 3 O are now 2.87 to 3.02 Å away), and lies 0.6 Å off the site. At a charge of +1, it has 5 O at 1.99 to 2.49 Å, where Ca had 6 O at 2.30 to 2.42 Å (of which 1 O is now 2.82 Å away), and lies 0.3 Å off the site, and one O atom has moved 1.2 Å off its site, and two O have formed a bond of 1.49 Å. At a charge of +2, with one unpaired electron and 80% of the atoms' spin on two O, it has 5 O at 2.05 to 2.30 Å, where Ca had 6 O at 2.30 to 2.42 Å (of which 1 O is now 2.90 Å away), and lies 0.4 Å off the site, and one O atom has moved 1.3 Å off its site, and two O have formed a bond of 1.36 Å.", "These energies put the crystal 9 meV per atom above its competing phases of other formulas, which is within the functional's error, so it is taken as level with them, which narrows the chemical potentials' range or fixes them.", "The following capture's numbers are only for information, and aren't settled, since one of its two states is never stable. At a charge of 0 the defect can capture an electron from the conduction-band bottom, which frees 3.54 eV. The atoms then move, by 2.3 amu^½ Å in mass-weighted distance, and give 1.31 eV to phonons, so the emission peaks at 2.23 eV. Of that relaxation, 0.35 eV is the correction for the cell's size, mostly for the ions' polarisation beyond it. The motion and its forces are only those within the cell. By the forces that set off that motion, the phonons' mean energy is 63 meV, and so the Huang–Rhys factor is 21. That makes the band 0.67 eV wide at half its height in the cold, and 0.74 eV at 300 K. The two states' parabolas cross 0.95 eV up, which is the classical barrier to capture without light. Any error in HSE06's gap passes into these energies. This capture is at the level (0/−1), 0.87 eV above the valence-band top and 3.54 eV below the conduction-band bottom. That isn't among the levels above, since the state at a charge of 0 misses being stable by 0.15 eV where it comes nearest. In that state the hole traps itself. It is shared by two O, which close from 2.74 to 2.37 Å and hold 41% of its orbital each.", "With the Fermi level at the valence-band top, the formation energy is 1.24 eV at a charge of +3 and 2.18 eV at 0. By these runs those charges are never stable, and in a larger cell the defect may not keep +3.", "O₂ is taken as no richer than at 1000 K and 1 bar, and all else is at 0 K. With the Fermi level less than 1.36 eV below the conduction-band bottom its energy is below zero, so it would form until it had pushed the Fermi level back.", "By this method, the last hole at a charge of +2 is bound hardly more deeply, if at all, than one that traps itself in the perfect crystal, which gains 0.71 eV with its self-interaction avoided. So it may belong or pass to the host, and that charge may not be stable. This Li has no valence electron left to give once the defect's charge is −1, so at +1 the further holes are on the host's atoms. Only the nearest neighbours are listed, so longer bonds may be left out. In such a compound of Ti, HSE06's gap may be too wide as well as too narrow, and the levels' depths err with it. The edges' error also passes into the formation energies of charged states, and of those with a shallow or localised carrier."]}, "run_times": {"this_property": ["Our DFT code, r²SCAN single point (13 atoms, 60 k-points): 7 s on 4 vCPUs (Intel Xeon 6975P-C).", "Our DFT code, HSE06 single point with band energies (13 atoms, 32 k-points, bands at 7 k-points): 51 s on 16 vCPUs (AMD EPYC).", "Our DFT code, r²SCAN single point with band energies (13 atoms, 135 k-points, bands at 4 k-points): 11 s on 4 vCPUs (AMD EPYC).", "Our DFT code, r²SCAN DFPT Γ-point phonons, permittivity and Born charges with their ground state (13 atoms, 60 k-points, further k-points of its own for the field's response): 38 s on 4 vCPUs (AMD EPYC 9R45).", "pydefect, finite-size charge corrections, 25 runs: 2 to 3 s each on 4 vCPUs (AMD EPYC), summing to 58 s.", "Its runs, timed or not, include those on the perfect crystal, and any on an element, but not those behind its hull of competing phases."]}}